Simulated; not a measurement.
{"step": "CH3* → CH2* + H*", "covered_by": "Si*, 18 in the cell, or 11.7 a nm²", "face": "NbSi₂(10-12)", "about": "Part of a network of reactions for the thermal atomic layer deposition of NbSi2 on itself. The slab was cut from the crystal at rev-vdW-DF2's lattice (a = 4.810, c = 6.607 Å), and is 7.6 Å thick, with its lowest 52% of atoms held and Si outermost. In rev-vdW-DF2 it had the lowest surface energy, by only 1 to 3%, of 24 endings of 6 low-index faces that aren't polar, each in its smallest cell, at chemical potentials midway between those of the film's equilibria with its two neighbouring solids. In rev-vdW-DF2's tests of this slab with Cl, CO and an adatom, a finer k-mesh than the energies' moved an energy of adsorption by up to 0.006 eV (0.5%), a wider cell (where the site was the same) by 0.01 eV (1.0%), and more held layers by 0.03 eV (2.5%), where the percentages are of those energies' mean size.", "method": "Plane-wave PAW DFT in our DFT code. rev-vdW-DF2 made the structures and vibrations, from starts that learned potentials proposed, and r²SCAN+rVV10, optB88-vdW and RPBE are single points on those structures. optB88-vdW is close kin to rev-vdW-DF2, so their agreement shows little. RPBE has no dispersion, so it binds large fragments too weakly, to the slab and to each other. A star marks what is adsorbed. Energies are electronic, with no zero-point energy unless they say so. PET-MAD ran with D3 dispersion. The slab is Nb27Si60, with its lowest 45 atoms held, in a cell of 1.53 nm² by 25 Å, with a dipole correction. Its k-mesh is 2×2 shifted for structures and 3×3 shifted for energies, which are extrapolated from a Gaussian smearing of 0.2 eV. Each energy had a search for lower electronic states. rev-vdW-DF2's also tested for a magnet, and the other methods have spin only where it found one. In a bond or a structure the slab's atoms are marked (s) and the layer's (l), and z is from the slab's highest atom under the layer alone. Atoms count as bonded within 1.22 times the sum of their covalent radii plus 0.1 Å, and hollows of different stacking aren't told apart. Wavenumbers are with the slab held still, so by the reduced mass the stretch of a bond to one of its atoms is too low, by up to about half where that atom is much the lighter. The layer is held still too, so the stretch of a heavy atom's bond to one of its light atoms can be several times too low. The layer serves as the surface. Its atoms stay near their places in the lowest arrangement found in which all touch the slab, and none of the slab's moves by over about 1.8 Å. Each energy is taken against that layer alone. Whatever the equation names is added to the whole layer. Whether such a layer would form, or last at a process's temperature, isn't tested here. Each reactant and product is at its lowest found, in a cell of its own with the whole layer.", "the_layer_alone_in_rev-vdW-DF2": {"copies_by_their_bonds": {"Si to 1 Nb and 1 Si": 6, "Si to 1 Nb and 2 Si": 3, "Si to 1 Si": 2, "Si to 2 Nb and 2 Si": 1, "Si to 1 Nb and 3 Si": 1, "Si to 3 Si": 1, "Si to 2 Nb and 1 Si": 1, "Si to 2 Nb and 3 Si": 1, "Si to 1 Nb and 4 Si": 1, "Si to 2 Si": 1}, "contacts_of_bonding_length_between_copies": {"Si–Si": 20}, "it_rebuilds_the_face": "It moves atoms of the slab by up to about 0.9 Å."}, "search": "The learned potential PET-MAD began 18 scans and 40 guesses with the bonds half made, and refined the lowest. DFT tried 2 of its lowest paths, and a lower one may exist. Moves between sites are taken to be faster than the step.", "known_errors": ["Against 15 barriers of small molecules on Ru, Rh, Ir and NiAl, derived from measurements (three are those of functionals that match molecular beams, one of them RPBE), the mean absolute error was 0.41 eV (46% of the mean size) in rev-vdW-DF2, 0.50 (55%) in r²SCAN+rVV10, 0.35 (39%) in optB88-vdW and 0.16 (18%) in RPBE. On average rev-vdW-DF2 put the 7 from the gas 0.56 eV (77%) too low, the 5 splittings on the surface 0.29 eV (31%) too low and the 3 recombinations 0.28 eV (22%) too high. In rev-vdW-DF2, 29 differences between them of over 0.2 eV (0.87 on average) were 58% off, and 86% had the right sign. So rev-vdW-DF2 missed our pass mark (0.2 eV and 25%, with differences under 50% off and 85% right in sign). RPBE met it. Trends between faces are barely tested. No measured case had a halogen, a precursor or a large ligand, or was on Mo or a silicide.", "That check is of clean faces. Among spectators only two values were checked, water's binding among O on Ru and CO's barrier to burning among O on Rh (with 0.44 of a layer, against the measured 0.5), and the mean absolute error was 0.18 eV (20% of the mean size) in rev-vdW-DF2, 0.33 (37%) in r²SCAN+rVV10, 0.18 (21%) in optB88-vdW and 0.27 (30%) in RPBE. These are too few for a pass.", "A lower arrangement may exist. A fragment that is no step's reactant has seldom had such a start.", "Of 161 random states and tops on covered faces, a search twice as long from another seed found one lower by over 0.1 eV for 29 (18%), by 1.12 eV at most, and only a higher one for 25. It found one for 1 of the 2 that had none.", "In 14 random cases with no spin in the narrower cells, VASP's r²SCAN+rVV10 gave the saddles' heights over their two ends within 0.008 eV of this program's on average (1.0% of their mean size), and 0.04 eV at worst."], "outcome": "The top is a saddle that was converged on DFT's forces, with a negative curvature along its mode. DFT relaxations from its two sides gave the structures before and after it. Those could stop at 0.05 eV/Å, so either may be a shelf and no true minimum.", "top_above_the_reactants_eV": {"covered": {"rev-vdW-DF2": 1.78, "r²SCAN+rVV10": 1.89, "optB88-vdW": 1.76, "RPBE": 1.82, "range": "0.13 eV, 7% of their mean size (0.13 eV without RPBE)"}, "clean": {"rev-vdW-DF2": 0.91, "r²SCAN+rVV10": 0.94, "optB88-vdW": 0.94, "RPBE": 0.93}}, "top_above_the_products_eV": {"covered": {"rev-vdW-DF2": 1.84, "r²SCAN+rVV10": 2.11, "optB88-vdW": 1.81, "RPBE": 1.89, "range": "0.30 eV, 16% of their mean size (0.30 eV without RPBE)"}, "clean": {"rev-vdW-DF2": 0.82, "r²SCAN+rVV10": 0.88, "optB88-vdW": 0.83, "RPBE": 0.68}}, "reaction_energy_eV": {"covered": {"rev-vdW-DF2": -0.05, "r²SCAN+rVV10": -0.22, "optB88-vdW": -0.05, "RPBE": -0.07, "range": "0.17 eV, of values near zero (0.17 eV without RPBE)", "signs": "agree"}, "clean": {"rev-vdW-DF2": 0.09, "r²SCAN+rVV10": 0.06, "optB88-vdW": 0.11, "RPBE": 0.25}}, "rise_of_the_top_from_the_clean_face_eV": {"rev-vdW-DF2": 0.56, "r²SCAN+rVV10": 0.56, "optB88-vdW": 0.49, "RPBE": 0.59, "range": "0.10 eV, 18% of their mean size (0.07 eV without RPBE)", "signs": "agree"}, "rates": {"about": "By transition-state theory, at kT/h over the highest in free energy of the top and the two sides, with no tunnelling, diffusion or count of equivalent paths. Where two fragments meet, a constant is per site, and is to be multiplied by both coverages. The adsorbate's atoms vibrate harmonically on a rigid slab, with imaginary modes and those under 50 cm⁻¹ raised to that, which understates the entropy of what is loosely bound. They leave out the layer's own vibrations and the entropy of its arrangements.", "°C": [200, 300, 400], "forward": {"rev-vdW-DF2_zero_point_change_to_the_top_eV": -0.18, "rev-vdW-DF2_prefactor_over_the_top_at_300_°C_per_s": "8.3e+12", "log10_rate_constant_per_s": {"rev-vdW-DF2": [-4.2, -1.2, 1.0], "r²SCAN+rVV10": [-5.4, -2.1, 0.2], "optB88-vdW": [-4.0, -1.0, 1.1], "RPBE": [-4.6, -1.5, 0.7], "range": [1.4, 1.1, 0.9], "range_without_RPBE": [1.4, 1.1, 0.9]}}, "backward": {"rev-vdW-DF2_zero_point_change_to_the_top_eV": -0.09, "rev-vdW-DF2_prefactor_over_the_top_at_300_°C_per_s": "2.8e+13", "log10_rate_constant_per_s": {"rev-vdW-DF2": [-5.3, -1.9, 0.4], "r²SCAN+rVV10": [-8.2, -4.3, -1.6], "optB88-vdW": [-5.0, -1.7, 0.6], "RPBE": [-5.8, -2.4, 0.0], "range": [3.2, 2.6, 2.2], "range_without_RPBE": [3.2, 2.6, 2.2]}}}, "in_rev-vdW-DF2": {"apart": {"CH3*": "C to 1 Si", "CH2*": "C to 2 Si", "H*": "H to 1 Si"}, "along_the_path": {"before": {"eV_against_the_top_on_the_structures_mesh": -1.77, "parting_C1–H4_Å": 1.1, "bonded": "C to 1 Si"}, "top": {"eV_against_the_top_on_the_structures_mesh": 0.0, "parting_C1–H4_Å": 1.95, "bonded": "C to 1 Si; H to 1 Si"}, "after": {"eV_against_the_top_on_the_structures_mesh": -1.4, "parting_C1–H4_Å": 2.67, "bonded": "C to 2 Si; H to 1 Si"}}, "at_the_top": {"bonds_to_the_slab_Å": {"C1–Si(l)": [1.82], "H4–Si(l)": [1.56]}, "own_bonds_Å": {"C1–H2": 1.09, "C1–H3": 1.09}, "bader_charge_e": -1.29, "bader_charges_e": {"C1": -0.91, "H2": 0.05, "H3": 0.05, "H4": -0.48}, "work_function_eV": {"the_layer_alone": 4.7, "with_it": 4.59}, "wavenumbers_cm-1": "736i 150 158 364 618 679 694 719 1316 1691 3010 3105", "structure_Å": "C1 0.00 0.00 2.12; H2 -0.75 -0.72 2.48; H3 0.38 0.69 2.88; H4 1.64 -1.05 2.28; Si(l) 0.20 0.35 0.35; Si(l) 1.87 -1.98 1.04"}}, "run_times": ["a search for a fragment's layers with the learned potential PET-MAD (120 atoms): 4,608 s on 16 vCPUs (AMD EPYC).", "anneals by molecular dynamics, and relaxations with a learned potential, and not DFT (105 atoms): 110 s on one shared H100.", "relaxations with a learned potential, and not DFT (105 atoms): 2 s on one shared H100.", "rev-vdW-DF2 relaxation of a slab in our DFT code, 5 runs (105 atoms): 64 to 97 s each on 16 vCPUs (AMD EPYC).", "rev-vdW-DF2 single point on a slab in our DFT code, with a search for lower electronic states, 3 runs (105 to 109 atoms): 30 to 424 s each on 16 vCPUs (AMD EPYC, Intel Xeon).", "a search for a fragment's poses with the learned potential PET-MAD (109 atoms): 183 s on 16 vCPUs (AMD EPYC).", "a search for a step's saddles with the learned potential PET-MAD (109 atoms): 1,255 s on 16 vCPUs (AMD EPYC).", "rev-vdW-DF2 search for a saddle and its ends in our DFT code, with the learned potential PET-MAD choosing the steps (109 atoms): 2,006 s on 16 vCPUs (Intel Xeon).", "r²SCAN+rVV10 single point on a slab in our DFT code, with a search for lower electronic states, 2 runs (105 to 109 atoms): 124 to 516 s each on 16 vCPUs (AMD EPYC, Intel Xeon).", "optB88-vdW single point on a slab in our DFT code, with a search for lower electronic states, 2 runs (105 to 109 atoms): 47 to 105 s each on 16 vCPUs (AMD EPYC, Intel Xeon).", "RPBE single point on a slab in our DFT code, with a search for lower electronic states, 2 runs (105 to 109 atoms): 38 to 55 s each on 16 vCPUs (AMD EPYC).", "rev-vdW-DF2 force constants of an adsorbate by finite differences in our DFT code (109 atoms): 641 s on 16 vCPUs (Intel Xeon)."]}